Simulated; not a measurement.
{"series": "A molecule breaks one of a surface atom's bonds (the etchant: HF; the proton's relay: a group of the surface; the atom's end groups: (OH)₂; the atom's bonds to the solid: 2; the kind of bond: an end group's)", "what_changes": "the surface and its site", "about": "These values are gathered from the members' own records, and the series may have further members that aren't given here. A pair of members is compared in the methods that have both. The methods disagree on it if two put it in opposite orders, each by more than any stated margin, and it's otherwise too close to tell if one is within that margin. Signs are counted likewise. A percentage is null where the mean size is within the margin. Agreement between methods doesn't show that they're right.", "quantities": [{"quantity": "the barrier from the lowest earlier minimum on the surface to the saddle, in eV", "methods_and_checks": ["Plane-wave PAW DFT on slabs in the DFT code, with no zero-point terms. A learned potential proposed the structures, r²SCAN+rVV10 converged them, and any other method is a single point on those. Where 17 saddles from the same search were set against experiments, mostly for small molecules on silicon and metals, r²SCAN+rVV10's energy from the gas was off by 0.38 eV on average (70% of their mean size), and too low in 16. Against seven measured activation energies of eliminations from silanes, halodisilanes and germanes in the gas, r²SCAN+rVV10 with zero-point terms was off by 0.18 eV on average (8%), and missed our mark on the changes between like reactions (0.28 eV off, or about 100% of their mean size). On those molecules ωB97M-V (7%) and CCSD(T) (5%) met our marks. The highest step of one atom's removal didn't predict the measured activation energies of eight whole etches of Si and SiO₂, and missed our mark. Three of those, all by halogens or their atoms, had a stage for which no path to a stable product was found, and the other five were off by 0.8 eV on average (about 80%). RPBE has no dispersion term, so can put a state that dispersion binds, as it does a large adsorbed molecule, far too high. The methods' agreement is therefore also counted without it. A value “on a cluster” is a hybrid's on the slab, corrected to the named method on a cluster that is cut from it, and so isn't independent of that hybrid's."], "members": [{"member": "amorphous SiO₂ with 4.1 OH per nm²; site 2; (*O)₂Si(OH)₂; bond to OH", "note": "Its own record lists a doubt.", "r²SCAN+rVV10": 0.84, "CCSD(T) on a cluster": 1.09, "HSE06-D3(BJ)": 0.99, "rev-vdW-DF2": 0.87, "RPBE": 1.06, "ωB97M-V": 0.98}, {"member": "α-quartz SiO₂(0001) with 9.7 geminal silanols per nm²; site 1; (*O)₂Si(OH)₂; bond to OH", "note": "Its own record lists a doubt.", "r²SCAN+rVV10": 1.24, "CCSD(T) on a cluster": 1.45, "HSE06-D3(BJ)": 1.38, "rev-vdW-DF2": 1.25, "RPBE": 1.45, "ωB97M-V": 1.31}], "agreement": {"margin": 0.03, "all methods but CCSD(T) on a cluster and RPBE": {"on_each_member's_sign": {"agree": 2, "disagree": 0}, "on_each_pair's_order": {"agree": 1, "disagree": 0}}, "all methods": {"on_each_member's_sign": {"agree": 2, "disagree": 0}, "on_each_pair's_order": {"agree": 1, "disagree": 0}}, "HSE06-D3(BJ) against r²SCAN+rVV10": {"on_each_member's_sign": {"agree": 2, "disagree": 0}, "on_each_pair's_order": {"agree": 1, "disagree": 0}, "mean_difference": 0.145, "mean_absolute_difference_as_percent_of_the_mean_size": 13.9, "mean_absolute_difference_in_changes_between_members_as_percent_of_their_mean_size": 2.5}, "rev-vdW-DF2 against r²SCAN+rVV10": {"on_each_member's_sign": {"agree": 2, "disagree": 0}, "on_each_pair's_order": {"agree": 1, "disagree": 0}, "mean_difference": 0.02, "mean_absolute_difference_as_percent_of_the_mean_size": 1.9, "mean_absolute_difference_in_changes_between_members_as_percent_of_their_mean_size": 5.0}, "ωB97M-V against r²SCAN+rVV10": {"on_each_member's_sign": {"agree": 2, "disagree": 0}, "on_each_pair's_order": {"agree": 1, "disagree": 0}, "mean_difference": 0.105, "mean_absolute_difference_as_percent_of_the_mean_size": 10.1, "mean_absolute_difference_in_changes_between_members_as_percent_of_their_mean_size": 17.5}, "CCSD(T) on a cluster against r²SCAN+rVV10": {"on_each_member's_sign": {"agree": 2, "disagree": 0}, "on_each_pair's_order": {"agree": 1, "disagree": 0}, "mean_difference": 0.23, "mean_absolute_difference_as_percent_of_the_mean_size": 22.1, "mean_absolute_difference_in_changes_between_members_as_percent_of_their_mean_size": 10.0}, "RPBE against r²SCAN+rVV10": {"on_each_member's_sign": {"agree": 2, "disagree": 0}, "on_each_pair's_order": {"agree": 1, "disagree": 0}, "mean_difference": 0.215, "mean_absolute_difference_as_percent_of_the_mean_size": 20.7, "mean_absolute_difference_in_changes_between_members_as_percent_of_their_mean_size": 2.5}}}, {"quantity": "the largest rise on the whole way from the reactants to the products, any desorption included, in eV", "methods_and_checks": ["Plane-wave PAW DFT on slabs in the DFT code, with no zero-point terms. A learned potential proposed the structures, r²SCAN+rVV10 converged them, and any other method is a single point on those. Where 17 saddles from the same search were set against experiments, mostly for small molecules on silicon and metals, r²SCAN+rVV10's energy from the gas was off by 0.38 eV on average (70% of their mean size), and too low in 16. Against seven measured activation energies of eliminations from silanes, halodisilanes and germanes in the gas, r²SCAN+rVV10 with zero-point terms was off by 0.18 eV on average (8%), and missed our mark on the changes between like reactions (0.28 eV off, or about 100% of their mean size). On those molecules ωB97M-V (7%) and CCSD(T) (5%) met our marks. The highest step of one atom's removal didn't predict the measured activation energies of eight whole etches of Si and SiO₂, and missed our mark. Three of those, all by halogens or their atoms, had a stage for which no path to a stable product was found, and the other five were off by 0.8 eV on average (about 80%). RPBE has no dispersion term, so can put a state that dispersion binds, as it does a large adsorbed molecule, far too high. The methods' agreement is therefore also counted without it. A value “on a cluster” is a hybrid's on the slab, corrected to the named method on a cluster that is cut from it, and so isn't independent of that hybrid's."], "members": [{"member": "amorphous SiO₂ with 4.1 OH per nm²; site 2; (*O)₂Si(OH)₂; bond to OH", "note": "Its own record lists a doubt.", "r²SCAN+rVV10": 0.84, "CCSD(T) on a cluster": 1.09, "HSE06-D3(BJ)": 0.99, "rev-vdW-DF2": 0.87, "RPBE": 1.06, "ωB97M-V": 0.98}, {"member": "α-quartz SiO₂(0001) with 9.7 geminal silanols per nm²; site 1; (*O)₂Si(OH)₂; bond to OH", "note": "Its own record lists a doubt.", "r²SCAN+rVV10": 1.24, "CCSD(T) on a cluster": 1.45, "HSE06-D3(BJ)": 1.38, "rev-vdW-DF2": 1.25, "RPBE": 1.45, "ωB97M-V": 1.31}], "agreement": {"margin": 0.03, "all methods but CCSD(T) on a cluster and RPBE": {"on_each_member's_sign": {"agree": 2, "disagree": 0}, "on_each_pair's_order": {"agree": 1, "disagree": 0}}, "all methods": {"on_each_member's_sign": {"agree": 2, "disagree": 0}, "on_each_pair's_order": {"agree": 1, "disagree": 0}}, "HSE06-D3(BJ) against r²SCAN+rVV10": {"on_each_member's_sign": {"agree": 2, "disagree": 0}, "on_each_pair's_order": {"agree": 1, "disagree": 0}, "mean_difference": 0.145, "mean_absolute_difference_as_percent_of_the_mean_size": 13.9, "mean_absolute_difference_in_changes_between_members_as_percent_of_their_mean_size": 2.5}, "rev-vdW-DF2 against r²SCAN+rVV10": {"on_each_member's_sign": {"agree": 2, "disagree": 0}, "on_each_pair's_order": {"agree": 1, "disagree": 0}, "mean_difference": 0.02, "mean_absolute_difference_as_percent_of_the_mean_size": 1.9, "mean_absolute_difference_in_changes_between_members_as_percent_of_their_mean_size": 5.0}, "ωB97M-V against r²SCAN+rVV10": {"on_each_member's_sign": {"agree": 2, "disagree": 0}, "on_each_pair's_order": {"agree": 1, "disagree": 0}, "mean_difference": 0.105, "mean_absolute_difference_as_percent_of_the_mean_size": 10.1, "mean_absolute_difference_in_changes_between_members_as_percent_of_their_mean_size": 17.5}, "CCSD(T) on a cluster against r²SCAN+rVV10": {"on_each_member's_sign": {"agree": 2, "disagree": 0}, "on_each_pair's_order": {"agree": 1, "disagree": 0}, "mean_difference": 0.23, "mean_absolute_difference_as_percent_of_the_mean_size": 22.1, "mean_absolute_difference_in_changes_between_members_as_percent_of_their_mean_size": 10.0}, "RPBE against r²SCAN+rVV10": {"on_each_member's_sign": {"agree": 2, "disagree": 0}, "on_each_pair's_order": {"agree": 1, "disagree": 0}, "mean_difference": 0.215, "mean_absolute_difference_as_percent_of_the_mean_size": 20.7, "mean_absolute_difference_in_changes_between_members_as_percent_of_their_mean_size": 2.5}}}, {"quantity": "the saddle's energy from the gas, in eV", "methods_and_checks": ["Plane-wave PAW DFT on slabs in the DFT code, with no zero-point terms. A learned potential proposed the structures, r²SCAN+rVV10 converged them, and any other method is a single point on those. Where 17 saddles from the same search were set against experiments, mostly for small molecules on silicon and metals, r²SCAN+rVV10's energy from the gas was off by 0.38 eV on average (70% of their mean size), and too low in 16. Against seven measured activation energies of eliminations from silanes, halodisilanes and germanes in the gas, r²SCAN+rVV10 with zero-point terms was off by 0.18 eV on average (8%), and missed our mark on the changes between like reactions (0.28 eV off, or about 100% of their mean size). On those molecules ωB97M-V (7%) and CCSD(T) (5%) met our marks. The highest step of one atom's removal didn't predict the measured activation energies of eight whole etches of Si and SiO₂, and missed our mark. Three of those, all by halogens or their atoms, had a stage for which no path to a stable product was found, and the other five were off by 0.8 eV on average (about 80%). RPBE has no dispersion term, so can put a state that dispersion binds, as it does a large adsorbed molecule, far too high. The methods' agreement is therefore also counted without it. A value “on a cluster” is a hybrid's on the slab, corrected to the named method on a cluster that is cut from it, and so isn't independent of that hybrid's."], "members": [{"member": "amorphous SiO₂ with 4.1 OH per nm²; site 2; (*O)₂Si(OH)₂; bond to OH", "note": "Its own record lists a doubt.", "r²SCAN+rVV10": 0.06, "CCSD(T) on a cluster": 0.39, "HSE06-D3(BJ)": 0.25, "rev-vdW-DF2": 0.13, "RPBE": 0.59, "ωB97M-V": 0.28}, {"member": "α-quartz SiO₂(0001) with 9.7 geminal silanols per nm²; site 1; (*O)₂Si(OH)₂; bond to OH", "note": "Its own record lists a doubt.", "r²SCAN+rVV10": 0.66, "CCSD(T) on a cluster": 1.0, "HSE06-D3(BJ)": 0.83, "rev-vdW-DF2": 0.71, "RPBE": 1.16, "ωB97M-V": 0.85}], "agreement": {"margin": 0.03, "all methods but CCSD(T) on a cluster and RPBE": {"on_each_member's_sign": {"agree": 2, "disagree": 0}, "on_each_pair's_order": {"agree": 1, "disagree": 0}}, "all methods": {"on_each_member's_sign": {"agree": 2, "disagree": 0}, "on_each_pair's_order": {"agree": 1, "disagree": 0}}, "HSE06-D3(BJ) against r²SCAN+rVV10": {"on_each_member's_sign": {"agree": 2, "disagree": 0}, "on_each_pair's_order": {"agree": 1, "disagree": 0}, "mean_difference": 0.18, "mean_absolute_difference_as_percent_of_the_mean_size": 50.0, "mean_absolute_difference_in_changes_between_members_as_percent_of_their_mean_size": 3.3}, "rev-vdW-DF2 against r²SCAN+rVV10": {"on_each_member's_sign": {"agree": 2, "disagree": 0}, "on_each_pair's_order": {"agree": 1, "disagree": 0}, "mean_difference": 0.06, "mean_absolute_difference_as_percent_of_the_mean_size": 16.7, "mean_absolute_difference_in_changes_between_members_as_percent_of_their_mean_size": 3.3}, "ωB97M-V against r²SCAN+rVV10": {"on_each_member's_sign": {"agree": 2, "disagree": 0}, "on_each_pair's_order": {"agree": 1, "disagree": 0}, "mean_difference": 0.205, "mean_absolute_difference_as_percent_of_the_mean_size": 56.9, "mean_absolute_difference_in_changes_between_members_as_percent_of_their_mean_size": 5.0}, "CCSD(T) on a cluster against r²SCAN+rVV10": {"on_each_member's_sign": {"agree": 2, "disagree": 0}, "on_each_pair's_order": {"agree": 1, "disagree": 0}, "mean_difference": 0.335, "mean_absolute_difference_as_percent_of_the_mean_size": 93.1, "mean_absolute_difference_in_changes_between_members_as_percent_of_their_mean_size": 1.7}, "RPBE against r²SCAN+rVV10": {"on_each_member's_sign": {"agree": 2, "disagree": 0}, "on_each_pair's_order": {"agree": 1, "disagree": 0}, "mean_difference": 0.515, "mean_absolute_difference_as_percent_of_the_mean_size": 143.1, "mean_absolute_difference_in_changes_between_members_as_percent_of_their_mean_size": 5.0}}}, {"quantity": "the adsorption energy, in eV", "methods_and_checks": ["Plane-wave PAW DFT on slabs in the DFT code, with no zero-point terms. A learned potential proposed the structures, r²SCAN+rVV10 converged them, and any other method is a single point on those. Where 17 saddles from the same search were set against experiments, mostly for small molecules on silicon and metals, r²SCAN+rVV10's energy from the gas was off by 0.38 eV on average (70% of their mean size), and too low in 16. Against seven measured activation energies of eliminations from silanes, halodisilanes and germanes in the gas, r²SCAN+rVV10 with zero-point terms was off by 0.18 eV on average (8%), and missed our mark on the changes between like reactions (0.28 eV off, or about 100% of their mean size). On those molecules ωB97M-V (7%) and CCSD(T) (5%) met our marks. The highest step of one atom's removal didn't predict the measured activation energies of eight whole etches of Si and SiO₂, and missed our mark. Three of those, all by halogens or their atoms, had a stage for which no path to a stable product was found, and the other five were off by 0.8 eV on average (about 80%). RPBE has no dispersion term, so can put a state that dispersion binds, as it does a large adsorbed molecule, far too high. The methods' agreement is therefore also counted without it. A value “on a cluster” is a hybrid's on the slab, corrected to the named method on a cluster that is cut from it, and so isn't independent of that hybrid's."], "members": [{"member": "amorphous SiO₂ with 4.1 OH per nm²; site 2; (*O)₂Si(OH)₂; bond to OH", "note": "Its own record lists a doubt.", "r²SCAN+rVV10": -0.78, "CCSD(T) on a cluster": -0.69, "HSE06-D3(BJ)": -0.74, "rev-vdW-DF2": -0.74, "RPBE": -0.46, "ωB97M-V": -0.7}, {"member": "α-quartz SiO₂(0001) with 9.7 geminal silanols per nm²; site 1; (*O)₂Si(OH)₂; bond to OH", "note": "Its own record lists a doubt.", "r²SCAN+rVV10": -0.58, "CCSD(T) on a cluster": -0.44, "HSE06-D3(BJ)": -0.55, "rev-vdW-DF2": -0.55, "RPBE": -0.29, "ωB97M-V": -0.46}], "agreement": {"margin": 0.03, "all methods but CCSD(T) on a cluster and RPBE": {"on_each_member's_sign": {"agree": 2, "disagree": 0}, "on_each_pair's_order": {"agree": 1, "disagree": 0}}, "all methods": {"on_each_member's_sign": {"agree": 2, "disagree": 0}, "on_each_pair's_order": {"agree": 1, "disagree": 0}}, "HSE06-D3(BJ) against r²SCAN+rVV10": {"on_each_member's_sign": {"agree": 2, "disagree": 0}, "on_each_pair's_order": {"agree": 1, "disagree": 0}, "mean_difference": 0.035, "mean_absolute_difference_as_percent_of_the_mean_size": 5.1, "mean_absolute_difference_in_changes_between_members_as_percent_of_their_mean_size": 5.0}, "rev-vdW-DF2 against r²SCAN+rVV10": {"on_each_member's_sign": {"agree": 2, "disagree": 0}, "on_each_pair's_order": {"agree": 1, "disagree": 0}, "mean_difference": 0.035, "mean_absolute_difference_as_percent_of_the_mean_size": 5.1, "mean_absolute_difference_in_changes_between_members_as_percent_of_their_mean_size": 5.0}, "ωB97M-V against r²SCAN+rVV10": {"on_each_member's_sign": {"agree": 2, "disagree": 0}, "on_each_pair's_order": {"agree": 1, "disagree": 0}, "mean_difference": 0.1, "mean_absolute_difference_as_percent_of_the_mean_size": 14.7, "mean_absolute_difference_in_changes_between_members_as_percent_of_their_mean_size": 20.0}, "CCSD(T) on a cluster against r²SCAN+rVV10": {"on_each_member's_sign": {"agree": 2, "disagree": 0}, "on_each_pair's_order": {"agree": 1, "disagree": 0}, "mean_difference": 0.115, "mean_absolute_difference_as_percent_of_the_mean_size": 16.9, "mean_absolute_difference_in_changes_between_members_as_percent_of_their_mean_size": 25.0}, "RPBE against r²SCAN+rVV10": {"on_each_member's_sign": {"agree": 2, "disagree": 0}, "on_each_pair's_order": {"agree": 1, "disagree": 0}, "mean_difference": 0.305, "mean_absolute_difference_as_percent_of_the_mean_size": 44.9, "mean_absolute_difference_in_changes_between_members_as_percent_of_their_mean_size": 15.0}}}, {"quantity": "the reaction energy, in eV", "methods_and_checks": ["Plane-wave PAW DFT on slabs in the DFT code, with no zero-point terms. A learned potential proposed the structures, r²SCAN+rVV10 converged them, and any other method is a single point on those. Where 17 saddles from the same search were set against experiments, mostly for small molecules on silicon and metals, r²SCAN+rVV10's energy from the gas was off by 0.38 eV on average (70% of their mean size), and too low in 16. Against seven measured activation energies of eliminations from silanes, halodisilanes and germanes in the gas, r²SCAN+rVV10 with zero-point terms was off by 0.18 eV on average (8%), and missed our mark on the changes between like reactions (0.28 eV off, or about 100% of their mean size). On those molecules ωB97M-V (7%) and CCSD(T) (5%) met our marks. The highest step of one atom's removal didn't predict the measured activation energies of eight whole etches of Si and SiO₂, and missed our mark. Three of those, all by halogens or their atoms, had a stage for which no path to a stable product was found, and the other five were off by 0.8 eV on average (about 80%). RPBE has no dispersion term, so can put a state that dispersion binds, as it does a large adsorbed molecule, far too high. The methods' agreement is therefore also counted without it. A value “on a cluster” is a hybrid's on the slab, corrected to the named method on a cluster that is cut from it, and so isn't independent of that hybrid's."], "members": [{"member": "amorphous SiO₂ with 4.1 OH per nm²; site 2; (*O)₂Si(OH)₂; bond to OH", "note": "Its own record lists a doubt. It's to the lowest product found. The path's own is -0.08 eV in r²SCAN+rVV10.", "r²SCAN+rVV10": -0.31, "CCSD(T) on a cluster": -0.3, "HSE06-D3(BJ)": -0.27, "rev-vdW-DF2": -0.27, "RPBE": -0.41, "ωB97M-V": -0.29}, {"member": "α-quartz SiO₂(0001) with 9.7 geminal silanols per nm²; site 1; (*O)₂Si(OH)₂; bond to OH", "note": "Its own record lists a doubt.", "r²SCAN+rVV10": -0.12, "CCSD(T) on a cluster": -0.1, "HSE06-D3(BJ)": -0.07, "rev-vdW-DF2": -0.07, "RPBE": -0.2, "ωB97M-V": -0.09}], "agreement": {"margin": 0.03, "all methods but CCSD(T) on a cluster and RPBE": {"on_each_member's_sign": {"agree": 2, "disagree": 0}, "on_each_pair's_order": {"agree": 1, "disagree": 0}}, "all methods": {"on_each_member's_sign": {"agree": 2, "disagree": 0}, "on_each_pair's_order": {"agree": 1, "disagree": 0}}, "HSE06-D3(BJ) against r²SCAN+rVV10": {"on_each_member's_sign": {"agree": 2, "disagree": 0}, "on_each_pair's_order": {"agree": 1, "disagree": 0}, "mean_difference": 0.045, "mean_absolute_difference_as_percent_of_the_mean_size": 20.9, "mean_absolute_difference_in_changes_between_members_as_percent_of_their_mean_size": 5.3}, "rev-vdW-DF2 against r²SCAN+rVV10": {"on_each_member's_sign": {"agree": 2, "disagree": 0}, "on_each_pair's_order": {"agree": 1, "disagree": 0}, "mean_difference": 0.045, "mean_absolute_difference_as_percent_of_the_mean_size": 20.9, "mean_absolute_difference_in_changes_between_members_as_percent_of_their_mean_size": 5.3}, "ωB97M-V against r²SCAN+rVV10": {"on_each_member's_sign": {"agree": 2, "disagree": 0}, "on_each_pair's_order": {"agree": 1, "disagree": 0}, "mean_difference": 0.025, "mean_absolute_difference_as_percent_of_the_mean_size": 11.6, "mean_absolute_difference_in_changes_between_members_as_percent_of_their_mean_size": 5.3}, "CCSD(T) on a cluster against r²SCAN+rVV10": {"on_each_member's_sign": {"agree": 2, "disagree": 0}, "on_each_pair's_order": {"agree": 1, "disagree": 0}, "mean_difference": 0.015, "mean_absolute_difference_as_percent_of_the_mean_size": 7.0, "mean_absolute_difference_in_changes_between_members_as_percent_of_their_mean_size": 5.3}, "RPBE against r²SCAN+rVV10": {"on_each_member's_sign": {"agree": 2, "disagree": 0}, "on_each_pair's_order": {"agree": 1, "disagree": 0}, "mean_difference": -0.09, "mean_absolute_difference_as_percent_of_the_mean_size": 41.9, "mean_absolute_difference_in_changes_between_members_as_percent_of_their_mean_size": 10.5}}}]}